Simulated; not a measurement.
{"material": "ScAuSi", "space_group": "P-6m2 (187)", "method": "Plane-wave PAW DFT in our DFT code, on a perfect, fully ordered crystal, which may really be disordered, or stable only at another pressure or temperature. The main method, r²SCAN, relaxed it at 0 K within its space group, and searched its primitive cell for a lower electronic or magnetic state. Its Fermi surface is in r²SCAN, PBEsol, LAK (the meta-GGA of Lebeda, Aschebrock and Kümmel), HSE06 and r²SCAN with spin–orbit coupling, all from that structure and any moments, with no further search. Spin–orbit coupling is left out unless it's named. The interpolated bands were cut into sheets at a row of energies, for a thermal mean at 295 K, and Chambers's formula was summed over the electrons' semiclassical orbits on them, without magnetic breakdown. Except in any section on phonons, the scattering isn't calculated. Every state is assumed to have either the same mean free path λ or the same relaxation time, whose size then cancels from the weak-field Hall coefficient.", "definitions": "The Hall tensor R is that of E = (R B) × J, and is negative for electrons. Its mean is a third of its trace. The Hall density is 1/|eR|, from that mean, and counts the carriers only for a single round pocket. ρλ is the resistivity times an equal path, and its mean is that of the mean conductivity. The Hall mobility is the size of the mean R over the mean resistivity, so in an anisotropic metal it mixes directions. It's left out where the anisotropy is extreme, or puts it above the mobility for every choice of axes. The ballistic conductance is per area of the named plane. x lies along a, y in the plane of a and b, and z at right angles to both.", "tests": "Our tests, as shares of a Hall tensor's largest component (or of 0.5e-10 m³/C, if that is more), for assumed scattering: in the main method, finer meshes and sheets moved about 4,000 metals' tensors at 0 K by a median 0.3%, about one in 100 by over 10%, and the worst by 56%. Our own sum over the triangles stands in for the orbits where the usual sheets failed, where ρλ differs over tenfold between directions, or where the tensors at 0 and 295 K lie very far apart. In PBEsol, VASP with BoltzTraP2 repeated 131 cells of up to 8 atoms within a median 2.5% for equal paths and 5% for equal times, though a tenth were over about 20% off, and the worst 73%. The finer settings moved the mean transverse magnetoresistance at 100 T nm by a median 0.3% of itself and up to 20%, where it's over 0.001%. HSE06's k-mesh is twice as coarse as the others', and neither it nor the phonons' meshes were tested.", "lab_check": "Our Hall coefficients missed their lab check, which was fixed beforehand for equal paths. In 15 nonmagnetic compounds at room temperature, two of them silicides and none an aluminide, the main method's differed from the measured ones by a median 59%, with one sign wrong, and 5 of 14 elements' signs were wrong too. For equal times the compounds' differed by 57%, with no sign wrong. With the phonons' own scattering they differed by 39%, with no sign wrong, in the 14 that gave a value. Most of the measurements are of films or were read off figures, and three doubtful ones were left out. Other studies of three of our worst misses, which we looked for only afterwards, differ from those used by up to tenfold and lie nearer to ours, so these figures may overstate our errors up to twofold.", "doubts": ["Some of these results are doubtful; see the notes after them."], "with_the_phonons'_scattering": {"method": "The linearised Boltzmann equation was solved at 295 K, at each functional's own 0 K lattice and without spin–orbit coupling, with harmonic phonons and their couplings from density-functional perturbation theory. It leaves out thermal expansion, anharmonicity, defects and all other scattering. The mean free path is ρλ over the resistivity, averaged over three axes.", "by_method": {"r²SCAN": {"Hall_coefficient_1e-10_m3_C": {"field along a": 201.0, "field along c": 233.0, "mean": 212.0}, "resistivity_uohm_cm": {"along a": 42.9, "along c": 123.0, "mean": 54.8}, "mean_free_path_nm": 20.0, "Hall_mobility_cm2_V_s": 390.0, "cell_lengths_A": [4.222, 4.222, 6.87]}}, "the_resistivity's_lab_check": "This method missed its lab check. At room temperature the main method differed from the measured phonon-limited resistivities of 10 compounds by a factor of 1.6 on average (7 too low). Studies of one compound can differ by 70%. It differed from 16 less certain values, most of which include defects' resistance, by a factor of 1.9 on average (15 too low)."}, "Hall_coefficient_at_295_K_for_assumed_scattering_1e-10_m3_C": {"r²SCAN": {"equal_mean_free_paths": {"field along a": -29.8, "field along c": 64.6, "mean": 1.66}, "equal_relaxation_times": {"field along a": 73.4, "field along c": 180.0, "mean": 109.0}}, "PBEsol": {"equal_mean_free_paths": {"field along a": -29.5, "field along c": 38.3, "mean": -6.92}, "equal_relaxation_times": {"field along a": 53.5, "field along c": 124.0, "mean": 76.9}}, "LAK": {"equal_mean_free_paths": {"field along a": -30.7, "field along c": 63.5, "mean": 0.732}, "equal_relaxation_times": {"field along a": 76.9, "field along c": 182.0, "mean": 112.0}}, "HSE06": {"equal_mean_free_paths": {"field along a": -38.9, "field along c": 84.2, "mean": 2.16}, "equal_relaxation_times": {"field along a": 87.3, "field along c": 223.0, "mean": 133.0}}, "r²SCAN with spin–orbit coupling": {"equal_mean_free_paths": {"field along a": -32.1, "field along c": 58.4, "mean": -1.97}, "equal_relaxation_times": {"field along a": 68.7, "field along c": 164.0, "mean": 101.0}}}, "its_mean_for_equal_paths": {"sign": "The methods disagree on its sign.", "range_across_methods_1e-10_m3_C": 9.08, "as_percent_of_their_mean_size": 340.0, "equal_times_give_the_opposite_sign_in": ["PBEsol", "r²SCAN with spin–orbit coupling"]}, "by_band_in_r²SCAN_for_equal_paths": {"about": "The bands near the Fermi level, upwards in energy, but for those with next to no part. Two that a screw axis sticks together on a face of the zone count as one.", "bands": [{"percent_of_the_conductivity": 22.8, "part_of_the_mean_Hall_coefficient_1e-10_m3_C": 25.6}, {"percent_of_the_conductivity": 28.5, "part_of_the_mean_Hall_coefficient_1e-10_m3_C": 28.0}, {"percent_of_the_conductivity": 48.7, "part_of_the_mean_Hall_coefficient_1e-10_m3_C": -51.9}]}, "magnetoresistance": {"about": "The rise of the resistivity in a field, in % and to no finer than 0.001, for equal paths. It depends only on the field times the path. A mean is over fields and currents along x, y and z. These values have no lab check.", "transverse_mean": {"r²SCAN": {"100 T nm": 1.1, "1000 T nm": 85.0}, "PBEsol": {"100 T nm": 1.1, "1000 T nm": 71.0}, "LAK": {"100 T nm": 1.1, "1000 T nm": 85.0}, "HSE06": {"100 T nm": 1.2, "1000 T nm": 96.0}, "r²SCAN with spin–orbit coupling": {"100 T nm": 1.2, "1000 T nm": 80.0}}, "longitudinal_mean": {"r²SCAN": {"100 T nm": 0.074, "1000 T nm": 1.7}, "PBEsol": {"100 T nm": 0.18, "1000 T nm": 4.4}, "LAK": {"100 T nm": 0.086, "1000 T nm": 2.0}, "HSE06": {"100 T nm": 0.068, "1000 T nm": 1.5}, "r²SCAN with spin–orbit coupling": {"100 T nm": 0.11, "1000 T nm": 2.4}}, "in_r²SCAN_at_100_T_nm": {"field along x": {"current along x": 0.099, "current along y": 1.0, "current along z": 1.1}, "field along y": {"current along x": 1.0, "current along y": 0.1, "current along z": 1.1}, "field along z": {"current along x": 1.2, "current along y": 1.2, "current along z": 0.024}}}, "Fermi_surface": {"r²SCAN": {"rho_lambda_1e-16_ohm_m2": {"along a": 107.0, "along c": 121.0, "mean": 112.0}, "mean_speed_1e5_m_s": 4.9, "ballistic_conductance_1e15_S_m2": {"(0001)": 0.0603, "(10-10)": 0.0668, "(11-20)": 0.0668, "(10-11)": 0.069}}, "PBEsol": {"rho_lambda_1e-16_ohm_m2": {"along a": 79.2, "along c": 85.8, "mean": 81.3}, "mean_speed_1e5_m_s": 4.43, "ballistic_conductance_1e15_S_m2": {"(0001)": 0.0851, "(10-10)": 0.0912, "(11-20)": 0.0917, "(10-11)": 0.0941}}, "LAK": {"rho_lambda_1e-16_ohm_m2": {"along a": 107.0, "along c": 120.0, "mean": 111.0}, "mean_speed_1e5_m_s": 5.04, "ballistic_conductance_1e15_S_m2": {"(0001)": 0.0606, "(10-10)": 0.0668, "(11-20)": 0.0669, "(10-11)": 0.069}}, "HSE06": {"rho_lambda_1e-16_ohm_m2": {"along a": 124.0, "along c": 137.0, "mean": 128.0}, "mean_speed_1e5_m_s": 5.72, "ballistic_conductance_1e15_S_m2": {"(0001)": 0.0528, "(10-10)": 0.0582, "(11-20)": 0.0583, "(10-11)": 0.0601}}, "r²SCAN with spin–orbit coupling": {"rho_lambda_1e-16_ohm_m2": {"along a": 108.0, "along c": 115.0, "mean": 110.0}, "mean_speed_1e5_m_s": 4.66, "ballistic_conductance_1e15_S_m2": {"(0001)": 0.0626, "(10-10)": 0.067, "(11-20)": 0.0671, "(10-11)": 0.0697}}}, "at_0_K": {"Hall_coefficient_1e-10_m3_C": {"r²SCAN": {"equal_mean_free_paths": {"field along a": -32.3, "field along c": 66.9, "mean": 0.799}, "equal_relaxation_times": {"field along a": 69.9, "field along c": 185.0, "mean": 108.0}}, "PBEsol": {"equal_mean_free_paths": {"field along a": -23.0, "field along c": 46.0, "mean": 0.012}, "equal_relaxation_times": {"field along a": 50.0, "field along c": 135.0, "mean": 78.4}}, "LAK": {"equal_mean_free_paths": {"field along a": -32.3, "field along c": 66.6, "mean": 0.651}, "equal_relaxation_times": {"field along a": 73.1, "field along c": 187.0, "mean": 111.0}}, "HSE06": {"equal_mean_free_paths": {"field along a": -41.4, "field along c": 87.2, "mean": 1.47}, "equal_relaxation_times": {"field along a": 84.8, "field along c": 228.0, "mean": 133.0}}, "r²SCAN with spin–orbit coupling": {"equal_mean_free_paths": {"field along a": -34.3, "field along c": 60.2, "mean": -2.77}, "equal_relaxation_times": {"field along a": 64.9, "field along c": 169.0, "mean": 99.6}}}, "largest_change_of_a_component_with_finer_meshes_and_sheets_in_r²SCAN": {"equal_mean_free_paths": {"1e-10_m3_C": 0.085, "percent_of_the_largest_component": 0.1}, "equal_relaxation_times": {"1e-10_m3_C": 0.29, "percent_of_the_largest_component": 0.2}}}, "copper_calculated_likewise": {"Hall_coefficient_at_295_K_1e-10_m3_C": {"with_the_phonons'_scattering": {"r²SCAN": -0.399, "PBEsol": -0.389, "RPBE": -0.477}, "equal_mean_free_paths": {"r²SCAN": -0.357, "PBEsol": -0.358, "LAK": -0.35, "HSE06": -0.375}, "equal_relaxation_times": {"r²SCAN": -0.452, "PBEsol": -0.453, "LAK": -0.444, "HSE06": -0.472}}, "transverse_magnetoresistance_at_100_T_nm_percent": {"r²SCAN": 0.027, "PBEsol": 0.027, "LAK": 0.027, "HSE06": 0.028}}, "structure_in_r²SCAN": {"conventional_cell": {"lengths_A": [4.2216, 4.2216, 6.8703], "angles_deg": [90.0, 90.0, 120.0]}, "primitive_vectors_A": [[4.2216, 0.0, 0.0], [-2.1108, 3.656, 0.0], [0.0, 0.0, 6.8703]], "fractional_sites": [["Sc", 0.0, 0.0, 0.0], ["Sc", 0.0, 0.0, 0.5], ["Au", 0.3333, 0.6667, 0.2147], ["Au", 0.3333, 0.6667, 0.7853], ["Si", 0.6667, 0.3333, 0.2959], ["Si", 0.6667, 0.3333, 0.7041]]}, "notes_on_the_results": {"doubts": ["For a field along at least one axis, the Hall coefficient's sign depends on the scattering.", "In r²SCAN its bands' parts of the mean Hall coefficient for equal paths nearly cancel, so unequal scattering could change even its sign."]}, "run_times": ["r²SCAN relaxation of the crystal, with a search for lower electronic states, in our DFT code (6 atoms): 84 s on 32 vCPUs (Intel Xeon).", "r²SCAN Fermi sheets at 295 K, with their orbits in a magnetic field, in our DFT code (6 atoms): 16 s on 16 vCPUs (AMD EPYC).", "r²SCAN Fermi sheets at 0 K, with their orbits in a magnetic field, in our DFT code, 2 runs (6 atoms): 25 to 39 s each on 16 vCPUs (AMD EPYC, Intel Xeon).", "PBEsol Fermi sheets at 295 K, with their orbits in a magnetic field, in our DFT code (6 atoms): 23 s on 16 vCPUs (Intel Xeon).", "PBEsol Fermi sheets at 0 K, with their orbits in a magnetic field, in our DFT code (6 atoms): 13 s on 16 vCPUs (Intel Xeon).", "LAK Fermi sheets at 295 K, with their orbits in a magnetic field, in our DFT code (6 atoms): 25 s on 16 vCPUs (Intel Xeon).", "LAK Fermi sheets at 0 K, with their orbits in a magnetic field, in our DFT code (6 atoms): 23 s on 16 vCPUs (Intel Xeon).", "HSE06 Fermi sheets at 295 K, with their orbits in a magnetic field, in our DFT code (6 atoms): 63 s on 16 vCPUs (Intel Xeon).", "HSE06 Fermi sheets at 0 K, with their orbits in a magnetic field, in our DFT code (6 atoms): 56 s on 16 vCPUs (AMD EPYC 9755).", "r²SCAN with spin–orbit coupling Fermi sheets at 295 K, with their orbits in a magnetic field, in our DFT code (6 atoms): 66 s on 16 vCPUs (Intel Xeon).", "r²SCAN with spin–orbit coupling Fermi sheets at 0 K, with their orbits in a magnetic field, in our DFT code (6 atoms): 71 s on 16 vCPUs (Intel Xeon).", "r²SCAN phonons and their Hall coefficient, in our DFT code (6 atoms): 1,336 s on 32 vCPUs (AMD EPYC)."]}